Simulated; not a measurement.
{"material": "amorphous La₀.₇Si₀.₃O₁.₂N₀.₃ on GaN", "family": "amorphous insulators on GaN and silicon carbide", "design": {"channel": "GaN", "host": "La", "guest": "Si", "share": 0.3, "nitrogen": 0.2}, "what": "one cell of amorphous La₀.₇Si₀.₃O₁.₂N₀.₃", "formula": "La28N12O48Si12", "method": "Quenched from the melt with the learned potential PET-MAD, which also gave the vibrations, and relaxed with its cell in r²SCAN (our DFT code). The gap with vibrations is from one snapshot, so its difference from the gap at rest is noisy. A gap is at Γ. It passes over one filled level for every 20 anions, and up to as many empty ones that are spread over fewer than ten atoms. The optical permittivity is from r²SCAN in VASP.", "check_against_measurements": {"summary": "Barriers for holes were compared with 18 photoemission values from three groups, mostly of simple oxides on GaN. A change of insulator within one group's values was 0.63 eV off, against 1.03 eV for predicting no change, but among the metal oxides alone it was hardly better than predicting no change. Barriers for electrons failed the same check (1.6 eV off, no better than no change), and oxynitrides, the interface's own dipole and the other properties are unchecked.", "properties": {"barrier for holes": {"bar": "missed, with an error in a change of 0.63 eV, where 0.5 was allowed and predicting no change gives 1.03", "least_change_taken_as_resolved": "0.65 eV"}}, "failed": {"barrier for electrons": "an error in a change of 1.63 eV, against a bar of 0.50 and 1.60 for predicting no change"}}, "known_limit": "Against 12 measured cases on GaN and SiC, ten of this method's conduction edges were within about 0.8 eV, as often high as low. MgO's was about 3 eV too low, and that of an oxide of Al and Ti 1.5 eV too high. So a change in the barrier for electrons between insulators was no better than predicting none.", "caveats": ["By our own rule, a cell is partly crystallised if its cations' strongest Bragg peak is over half a perfect crystal's. Glassy ones have 0.15 to 0.4 of it, and some lie between.", "The hybrid's gaps of these glasses can miss those of real films by about 2 eV either way. Silica's is 9.9 eV against a measured 8.9 (Afanas'ev and Stesmans, 2000), and MgO's barriers on GaN are 2.3 eV for holes and 0.1 for electrons, against a measured 1.2 and 2.8 (Supardan and colleagues, 2019)."], "quench_ps": 13.8, "partly_crystallised": false, "density_g_cm3": 5.291, "optical_permittivity_zz": 4.036, "gap_ev": {"r2scan": 3.334, "hse06": 4.22, "dielectric_dependent_pbe0": 4.94, "dielectric_dependent_pbe0_with_vibrations": 4.912}, "cations": {"La": {"anions_around": 6.393, "median_bond_angstrom": 2.493}, "Si": {"anions_around": 4.0, "median_bond_angstrom": 1.673}}, "largest_force_left_ev_angstrom": 0.027, "structure_from_learned_potential": {"lattice_angstrom": [[11.701, 0.0, 0.0], [0.0, 11.701, 0.0], [0.0, 0.0, 11.701]], "sites_fractional": [["O", 0.0179, 0.8555, 0.0692], ["La", 0.8238, 0.8803, 0.0782], ["La", 0.5019, 0.0298, 0.4406], ["La", 0.8429, 0.2782, 0.1592], ["O", 0.2649, 0.3607, 0.2061], ["O", 0.3894, 0.0105, 0.6245], ["O", 0.5701, 0.6142, 0.3684], ["La", 0.7061, 0.7846, 0.7263], ["La", 0.0267, 0.722, 0.7168], ["Si", 0.0859, 0.6439, 0.3551], ["O", 0.317, 0.4232, 0.7159], ["N", 0.3133, 0.8081, 0.0621], ["La", 0.2329, 0.5384, 0.859], ["La", 0.5013, 0.8962, 0.9686], ["O", 0.4457, 0.2457, 0.591], ["O", 0.8957, 0.4434, 0.0279], ["O", 0.0599, 0.943, 0.4284], ["O", 0.7618, 0.0429, 0.7227], ["La", 0.6096, 0.3162, 0.3652], ["N", 0.1214, 0.4588, 0.0447], ["La", 0.7785, 0.4546, 0.8592], ["La", 0.351, 0.2433, 0.7965], ["O", 0.5136, 0.7049, 0.0753], ["O", 0.2121, 0.6381, 0.6864], ["N", 0.3237, 0.3417, 0.9794], ["Si", 0.1387, 0.8265, 0.4274], ["O", 0.3589, 0.9962, 0.8518], ["Si", 0.5827, 0.0917, 0.1495], ["O", 0.5885, 0.6643, 0.5994], ["La", 0.8335, 0.5093, 0.5479], ["N", 0.1573, 0.7665, 0.2934], ["O", 0.6674, 0.1753, 0.2197], ["La", 0.1724, 0.0511, 0.5817], ["O", 0.7957, 0.3983, 0.3201], ["O", 0.1817, 0.1737, 0.7388], ["N", 0.6716, 0.7898, 0.9247], ["O", 0.2622, 0.8697, 0.4763], ["La", 0.8747, 0.8566, 0.455], ["O", 0.3891, 0.6728, 0.886], ["O", 0.0216, 0.4454, 0.8354], ["N", 0.9533, 0.0495, 0.8506], ["Si", 0.0076, 0.1171, 0.97], ["La", 0.7646, 0.591, 0.2767], ["O", 0.5351, 0.1083, 0.7851], ["Si", 0.3773, 0.6818, 0.026], ["O", 0.6488, 0.1361, 0.4725], ["La", 0.2973, 0.1683, 0.1386], ["O", 0.8624, 0.9092, 0.2656], ["O", 0.393, 0.6444, 0.5002], ["La", 0.75, 0.1306, 0.9044], ["O", 0.9678, 0.0876, 0.6214], ["N", 0.0586, 0.7152, 0.4863], ["Si", 0.2574, 0.4248, 0.0795], ["N", 0.321, 0.5619, 0.0869], ["O", 0.817, 0.2891, 0.7558], ["O", 0.4209, 0.2026, 0.3707], ["O", 0.4906, 0.1656, 0.0738], ["N", 0.2181, 0.2536, 0.4888], ["O", 0.5177, 0.8812, 0.7527], ["La", 0.1017, 0.6762, 0.1021], ["N", 0.1759, 0.5323, 0.3594], ["O", 0.1698, 0.8784, 0.7106], ["O", 0.0105, 0.4136, 0.552], ["O", 0.8953, 0.0951, 0.0598], ["O", 0.8006, 0.6766, 0.4491], ["La", 0.1695, 0.9121, 0.9172], ["La", 0.5311, 0.3779, 0.0229], ["La", 0.0917, 0.3405, 0.3522], ["Si", 0.643, 0.6807, 0.0141], ["N", 0.893, 0.8671, 0.6753], ["La", 0.0474, 0.0048, 0.2181], ["Si", 0.3606, 0.2716, 0.4793], ["O", 0.0082, 0.2047, 0.2468], ["La", 0.5017, 0.472, 0.6447], ["O", 0.6667, 0.3974, 0.5508], ["La", 0.384, 0.5283, 0.2967], ["O", 0.1102, 0.7037, 0.9021], ["O", 0.3971, 0.4089, 0.4594], ["La", 0.6581, 0.2159, 0.6514], ["Si", 0.5261, 0.69, 0.4758], ["O", 0.9984, 0.2607, 0.9516], ["La", 0.3371, 0.7863, 0.6508], ["N", 0.1328, 0.0814, 0.03], ["O", 0.6387, 0.5509, 0.969], ["O", 0.7152, 0.2964, 0.9951], ["O", 0.8249, 0.6075, 0.7207], ["O", 0.6532, 0.0143, 0.0535], ["O", 0.974, 0.6179, 0.2738], ["Si", 0.4525, 0.004, 0.7471], ["O", 0.536, 0.4215, 0.2147], ["O", 0.5206, 0.8263, 0.4483], ["O", 0.2506, 0.0142, 0.2528], ["La", 0.2053, 0.4942, 0.5543], ["La", 0.0126, 0.2712, 0.7114], ["La", 0.3469, 0.8558, 0.2603], ["O", 0.7368, 0.6965, 0.1166], ["Si", 0.9006, 0.0069, 0.7171], ["O", 0.5089, 0.999, 0.2249], ["O", 0.5696, 0.3692, 0.7936], ["Si", 0.0155, 0.4026, 0.9695]]}, "structure_after_r2scan": {"lattice_angstrom": [[11.493, -0.219, 0.063], [-0.219, 11.765, 0.076], [0.063, 0.076, 11.986]], "sites_fractional": [["O", 0.013, 0.8512, 0.0748], ["La", 0.8164, 0.8806, 0.0847], ["La", 0.494, 0.0294, 0.442], ["La", 0.8542, 0.2775, 0.1485], ["O", 0.2688, 0.3652, 0.2017], ["O", 0.3904, 0.0138, 0.6297], ["O", 0.5596, 0.6346, 0.3664], ["La", 0.7035, 0.7838, 0.7302], ["La", 0.025, 0.7232, 0.7225], ["Si", 0.084, 0.639, 0.3551], ["O", 0.3169, 0.4288, 0.7166], ["N", 0.3148, 0.8109, 0.0629], ["La", 0.2382, 0.5433, 0.8584], ["La", 0.5017, 0.8932, 0.963], ["O", 0.4438, 0.2532, 0.5925], ["O", 0.8944, 0.4416, 0.0143], ["O", 0.0588, 0.9362, 0.4259], ["O", 0.7579, 0.0403, 0.7242], ["La", 0.6205, 0.3064, 0.3625], ["N", 0.1214, 0.4572, 0.0407], ["La", 0.7695, 0.4504, 0.8531], ["La", 0.3568, 0.2507, 0.7998], ["O", 0.5165, 0.7066, 0.0774], ["O", 0.209, 0.6411, 0.6896], ["N", 0.3297, 0.3501, 0.9805], ["Si", 0.1388, 0.8223, 0.4265], ["O", 0.3591, 0.9955, 0.8539], ["Si", 0.58, 0.0902, 0.1514], ["O", 0.5891, 0.663, 0.598], ["La", 0.843, 0.5161, 0.5487], ["N", 0.1597, 0.7622, 0.2962], ["O", 0.6699, 0.1797, 0.2109], ["La", 0.1706, 0.0491, 0.5874], ["O", 0.8063, 0.3895, 0.303], ["O", 0.1883, 0.1745, 0.7392], ["N", 0.6768, 0.7892, 0.9271], ["O", 0.2621, 0.8722, 0.4779], ["La", 0.8692, 0.8485, 0.4532], ["O", 0.3914, 0.6829, 0.8937], ["O", 0.0331, 0.4434, 0.8305], ["N", 0.9525, 0.0509, 0.8473], ["Si", 0.0065, 0.1146, 0.9654], ["La", 0.7498, 0.5803, 0.2752], ["O", 0.5364, 0.1148, 0.7861], ["Si", 0.3776, 0.6852, 0.0308], ["O", 0.6488, 0.1349, 0.474], ["La", 0.2803, 0.1742, 0.1318], ["O", 0.8582, 0.9063, 0.27], ["O", 0.3876, 0.644, 0.508], ["La", 0.7475, 0.1303, 0.9003], ["O", 0.9683, 0.0903, 0.6236], ["N", 0.0568, 0.7074, 0.485], ["Si", 0.2585, 0.4295, 0.0779], ["N", 0.3187, 0.5668, 0.0922], ["O", 0.8186, 0.2861, 0.7567], ["O", 0.4241, 0.2061, 0.3777], ["O", 0.4809, 0.1607, 0.0851], ["N", 0.2144, 0.2447, 0.4899], ["O", 0.5181, 0.8864, 0.7536], ["La", 0.0937, 0.6711, 0.1037], ["N", 0.1719, 0.5269, 0.3617], ["O", 0.1703, 0.8787, 0.7147], ["O", 0.0119, 0.4101, 0.5561], ["O", 0.8935, 0.0906, 0.0558], ["O", 0.7964, 0.6685, 0.4411], ["La", 0.1693, 0.9093, 0.9201], ["La", 0.5345, 0.3742, 0.0435], ["La", 0.0877, 0.3326, 0.3632], ["Si", 0.6452, 0.6779, 0.0143], ["N", 0.8907, 0.8681, 0.676], ["La", 0.0442, 0.0002, 0.2192], ["Si", 0.359, 0.2721, 0.4813], ["O", 0.0213, 0.203, 0.2382], ["La", 0.5053, 0.4684, 0.6307], ["O", 0.6762, 0.396, 0.5373], ["La", 0.3824, 0.5294, 0.2972], ["O", 0.1057, 0.7037, 0.9055], ["O", 0.3923, 0.4107, 0.458], ["La", 0.6611, 0.2166, 0.6477], ["Si", 0.5226, 0.6958, 0.4811], ["O", 0.998, 0.2591, 0.9499], ["La", 0.3387, 0.7923, 0.6473], ["N", 0.1327, 0.0794, 0.0228], ["O", 0.6341, 0.5491, 0.9697], ["O", 0.7085, 0.2933, 0.9894], ["O", 0.8254, 0.6077, 0.7196], ["O", 0.6467, 0.0161, 0.054], ["O", 0.9714, 0.613, 0.2737], ["Si", 0.4528, 0.0078, 0.7499], ["O", 0.5552, 0.438, 0.2239], ["O", 0.5204, 0.8331, 0.4708], ["O", 0.2499, 0.0137, 0.2448], ["La", 0.2071, 0.5032, 0.5554], ["La", 0.0188, 0.2712, 0.7122], ["La", 0.3467, 0.8587, 0.2521], ["O", 0.741, 0.6879, 0.1149], ["Si", 0.8981, 0.0071, 0.7177], ["O", 0.5172, 0.9965, 0.2364], ["O", 0.5793, 0.374, 0.7772], ["Si", 0.0169, 0.4021, 0.9614]]}, "run_times": ["r²SCAN and HSE06 on the channel's crystal in our DFT code (4 atoms): 11 s on 16 vCPUs (Intel Xeon).", "melt, quench and vibrations of the glass with PET-MAD, 6 runs (100 atoms): 1,238 to 1,759 s each on 4 vCPUs (AMD EPYC).", "r²SCAN relaxation of the glass in our DFT code, 6 runs (100 atoms): 263 to 801 s each on 16 vCPUs (Intel Xeon).", "levels of the glass in our DFT code, once with HSE06 and twice with dielectric-dependent PBE0, 6 runs (100 atoms): 248 to 489 s each on 16 vCPUs (AMD EPYC, Intel Xeon).", "melt and quench of the insulator on the channel with PET-MAD, 10 runs (276 atoms): 1,114 to 1,629 s each on 16 vCPUs (AMD EPYC).", "r²SCAN relaxation of the stack in our DFT code, 10 runs (366 atoms): 523 to 2,220 s each on 16 vCPUs (Intel Xeon)."]}